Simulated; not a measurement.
{"formula": "Rb2AlBr5", "space_group": "I4mm", "property": "band gap", "method": {"name": "HSE06, without phonons or spin–orbit coupling, but for the values that name the coupling", "program": "dft"}, "values": {"band_gap_eV": 4.43, "gap_type": "direct", "valence_top_at": "Γ", "conduction_bottom_at": "Γ", "least_direct_gap_eV": 4.43, "band_gap_with_spin_orbit_eV": 4.39}, "structure": {"cell": {"a": 7.635, "c": 9.621}, "sites": [["Rb", "4b", 0, 0.5, 0], ["Al", "2a", 0, 0, 0.2027], ["Br", "2a", 0, 0, 0.962], ["Br", "8c", 0.2231, 0.2231, 0.2548]], "relaxed_in": "r²SCAN+rVV10", "starting_structure": "a calculated one from the Alexandria database"}, "ground_state": {"method": "r²SCAN+rVV10", "program": "dft", "energy_above_hull_meV_per_atom": 42, "band_gap_eV": 3.75, "magnetic_order": "none"}, "notes_on_the_results": {"notes": ["The gap with spin–orbit coupling is HSE06's, less the 0.04 eV that the coupling takes from the gap in r²SCAN on this structure."], "on_the_method": {"known_error": "In our tests on ten ionic halides to which it gave 4 to 6 eV, HSE06 was 1.1 to 2.6 eV narrower than the measured band gap."}}, "run_times": {"this_property": ["HSE06 single point with band energies (8 atoms, 16 k-points, bands at 1 k-point): 10 s on 16 vCPUs (Intel Xeon).", "r²SCAN single point, 2 runs (8 atoms): 6 s (45 k-points) and 7 s (5×5×5 k-mesh) on 4 vCPUs (Intel Xeon).", "r²SCAN single point with band energies, 2 runs (8 atoms, 45 k-points): 7 s (bands at 3 k-points) and 21 s (bands at 37 k-points) on 4 vCPUs (Intel Xeon).", "r²SCAN+SOC single point with band energies (8 atoms, 45 k-points, with a search for the band edges over many further k-points): 19 s on 16 vCPUs (Intel Xeon).", "Together these used 10 vCPU-minutes.", "Of these, the runs added for a study of the band edges with spin–orbit coupling (methods run: r²SCAN, r²SCAN+SOC) used 7.8 vCPU-minutes.", "A calculation may also rest on runs that weren't added for it."]}}